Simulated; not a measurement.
{"series": "O₂ molecules in amorphous In–Zn oxides", "what_changes": "Zn's share of the cations, and the rate of cooling where the members' names differ in it", "about": "These values are gathered from the members' own records, and the series may have further members that aren't given here. A pair of members is compared in the methods that have both. The methods disagree on it if two put it in opposite orders, each by more than any stated margin, and it's otherwise too close to tell if one is within that margin. Signs are counted likewise. A percentage is null where the mean size is within the margin. Agreement between methods doesn't show that they're right.", "quantities": [{"quantity": "the mean over sites of the barrier of the lowest hop found at charge 0 (O₂ moves to another place), in eV", "methods_and_checks": ["Plane-wave PAW DFT in our DFT code, in periodic amorphous cells of about 72 metal atoms that a learned potential quenched and r²SCAN relaxed. r²SCAN found the structures, and the hybrids are single points there. DD-PBE0 has 1/ε∞ of exact exchange, and HISS is a double range-separated hybrid. Each site is an O that was chosen beside its cell's widest void. \"HSE06, relaxed\" is no single point, but has each structure converged again in HSE06. At each charge DFT relaxed starting structures about the site. Where a first round of those gave a form of the wanted sort, with an even number of electrons, a learned potential proposed more. The lowest form of that sort was taken, which needn't be the lowest in the cell. Where hops were searched, it then settled, step by step, into any lower minimum that it reaches with its charge kept, either over less than 0.2 eV or, if that minimum is no hop away, by a way no higher than its lowest hop. The film wasn't annealed about it. The two added O stay bonded: as a molecule at 0, a superoxide at −1 and a peroxide at −2. Unlike other even forms, the molecule was relaxed with spin, as a triplet, and has to keep at least 1.4 of its spin of 2 on its own atoms. Two separate added O may lie lower, and so may the charge −4, as two oxide ions. The first starts lay within about 3.5 Å of the chosen O, and were followed wherever they relaxed to. No dispersion correction was added, which would lower a molecule's energy in the film. Its turning and rattling are treated as harmonic vibrations, which is crude in a wide void. A hop moves the defect by over 1.5 Å, or changes which anions are bonded to each other. It keeps its charge all the way, and in r²SCAN has a barrier back of at least 0.15 eV. Ways on which the charge leaves for a band weren't aimed at, and don't count. A hop may only cross the void that it's in, and leaving that can take several times as much, so the lowest doesn't show how mobile it is. It starts beside its cell's widest void, so the barriers to leaving that are probably higher than those between narrower places. Only the triplet's moves to other voids were aimed at, and at most sites only to those in which the molecule has at least 1.6 of its spin. That shuts out narrow voids, and any where it shares its spin with the film's O. A way counts if it keeps 1.4 at every minimum, though it may have less at a saddle. Splitting, or bonding to the film's O as a singlet, may be easier. A hop's barrier is r²SCAN's highest saddle over the start, with no zero-point energy or correction for images. Where it has several, those within 0.1 eV of that one were tested too, and some lower ones, as where its prefactor is large. Its rate adds the waiting time over any of them that lengthens the wait by a quarter or more in some method. An untested one may still be the slowest. A rate is along that one way, and counts no time in any minimum but the start. A hop's end may fall further. A single hop may be undone, so these aren't the activation energies of diffusion. A hop is a site's lowest of its sort in r²SCAN, even where the defect would sooner ionise. A site has no value where none of that sort was converged, and may have none where its search suggests a lower one, so those that have one needn't be typical. Nor has it one in a method in which the hop is shallow, with a filled level at its start or a counted saddle over the conduction edge or within 0.3 eV of it. Of a site's hops that end with the same sort of bonds among anions, only the lowest counts, and none does where a lower way was left unjoined. Two sites that lead to one form and hop count once. The methods share their sites, so they can agree on a difference that is only the sites' scatter. At 14 sites of seven such defects in two compositions, r²SCAN's search was repeated with about twice the starts and paths. Two, of F and Cl in an O's place, found lower starts and hadn't ended. Of the others' 14 lowest barriers, eight stayed within 0.05 eV, and six fell, by 3 to 23%, so a lower hop is often missed. Converged again in cells four times as large, in r²SCAN at the lower cutoff, 13 barriers moved by 0.06 eV (root mean square; 4% of their mean), and one of them by about 20%. Another, which moves 26 atoms, didn't converge there. At the same structures, 94 r²SCAN barriers, none of them O₂'s, differed in VASP by 0.05 eV (root mean square; 4% of their mean), and the oxide ion's by 9%. Against the RPA at the same structures, 131 barriers of F, Cl, N₂ and the oxide ion differed by 8% in r²SCAN, 4% in HSE06, 5% in DD-PBE0 and 14% in HISS (root mean squares, over their mean of 1.3 eV). These defects' prefactors weren't tested, and nor was the harmonic approximation. We know of no measured barrier or rate that is surely this defect's, so these values are unchecked."], "members": [{"member": "In:Ga:Zn = 1:0:0, cooled at 30 K/ps", "note": "Over 4 of 7 sites, with a standard error of about 0.57. Those that have it needn't be typical. At 4 of them, in some method and with electrons at the conduction edge, the defect may sooner change its charge.", "r²SCAN": 1.38, "HSE06": 1.45, "DD-PBE0": 1.45, "HISS": 1.53, "HSE06, relaxed": 1.42}, {"member": "In:Ga:Zn = 1:0:2, cooled at 10 K/ps", "note": "Over 4 of 7 sites, with a standard error of about 0.34. Those that have it needn't be typical. At 4 of them, in some method and with electrons at the conduction edge, the defect may sooner change its charge.", "r²SCAN": 1.66, "HSE06": 1.81, "DD-PBE0": 1.81, "HISS": 1.94, "HSE06, relaxed": 1.78}], "agreement": {"margin": 0.8, "all methods": {"on_each_member's_sign": {"agree": 2, "disagree": 0}, "on_each_pair's_order": {"agree": 0, "disagree": 0, "too_close_to_tell": 1}}, "HSE06 against r²SCAN": {"on_each_member's_sign": {"agree": 2, "disagree": 0}, "on_each_pair's_order": {"agree": 0, "disagree": 0, "too_close_to_tell": 1}, "mean_difference": 0.11, "mean_absolute_difference_as_percent_of_the_mean_size": 7.2, "mean_absolute_difference_in_changes_between_members_as_percent_of_their_mean_size": null}, "DD-PBE0 against r²SCAN": {"on_each_member's_sign": {"agree": 2, "disagree": 0}, "on_each_pair's_order": {"agree": 0, "disagree": 0, "too_close_to_tell": 1}, "mean_difference": 0.11, "mean_absolute_difference_as_percent_of_the_mean_size": 7.2, "mean_absolute_difference_in_changes_between_members_as_percent_of_their_mean_size": null}, "HISS against r²SCAN": {"on_each_member's_sign": {"agree": 2, "disagree": 0}, "on_each_pair's_order": {"agree": 0, "disagree": 0, "too_close_to_tell": 1}, "mean_difference": 0.215, "mean_absolute_difference_as_percent_of_the_mean_size": 14.1, "mean_absolute_difference_in_changes_between_members_as_percent_of_their_mean_size": null}, "HSE06, relaxed against r²SCAN": {"on_each_member's_sign": {"agree": 2, "disagree": 0}, "on_each_pair's_order": {"agree": 0, "disagree": 0, "too_close_to_tell": 1}, "mean_difference": 0.08, "mean_absolute_difference_as_percent_of_the_mean_size": 5.3, "mean_absolute_difference_in_changes_between_members_as_percent_of_their_mean_size": null}}}, {"quantity": "the mean over sites of the level (0/−2) from the conduction edge, in eV", "methods_and_checks": ["Plane-wave PAW DFT in our DFT code, in periodic amorphous cells of about 72 metal atoms that a learned potential quenched and r²SCAN relaxed. r²SCAN found the structures, and the hybrids are single points there. DD-PBE0 has 1/ε∞ of exact exchange, and HISS is a double range-separated hybrid. Each site is an O that was chosen beside its cell's widest void. \"HSE06, relaxed\" is no single point, but has each structure converged again in HSE06. At each charge DFT relaxed starting structures about the site. Where a first round of those gave a form of the wanted sort, with an even number of electrons, a learned potential proposed more. The lowest form of that sort was taken, which needn't be the lowest in the cell. Where hops were searched, it then settled, step by step, into any lower minimum that it reaches with its charge kept, either over less than 0.2 eV or, if that minimum is no hop away, by a way no higher than its lowest hop. The film wasn't annealed about it. The two added O stay bonded: as a molecule at 0, a superoxide at −1 and a peroxide at −2. Unlike other even forms, the molecule was relaxed with spin, as a triplet, and has to keep at least 1.4 of its spin of 2 on its own atoms. Two separate added O may lie lower, and so may the charge −4, as two oxide ions. The first starts lay within about 3.5 Å of the chosen O, and were followed wherever they relaxed to. No dispersion correction was added, which would lower a molecule's energy in the film. Its turning and rattling are treated as harmonic vibrations, which is crude in a wide void. A formation energy has the Fermi level at the same method's conduction edge, counts O from ½O₂ at rest, and has Kumagai and Oba's correction for a charge's images. A level (q/q′) is the Fermi level at which those charges' lowest forms tie. Unless they say otherwise, levels are counted from the same method's conduction edge in the perfect cell, with its atoms at rest, so a positive one is in the band. The valence edge is that cell's highest filled level, and a level under it means that the holes would rather be in the band. Two charges' forms may lie at different places, and what is calculated from both then includes the energy of that move. A site that has no such form, as one that traps nothing, has no value. Two sites that lead to one form count once. The methods share their sites, so they can agree on a difference that is only the sites' scatter. At 30 sites of ten such defects in three compositions, r²SCAN's search was repeated with up to twice the starts and other random shakes. Of their 55 forms, 51 kept their energy within 0.05 eV. The other four differed by 0.3 to 0.5 eV (20 to 35% of r²SCAN's mean gap), two each way, so a search can miss a lower form. In cells four times as large, relaxed again in r²SCAN at the lower cutoff and with no new search, 55 formation energies moved by 0.13 eV, and 39 levels by 0.12 (root mean squares; both about 9% of that gap). Those of charged added O, of two holes and of two trapped electrons moved by up to 0.5. At the same structures, 16 r²SCAN levels differed in VASP by 0.04 eV, and 47 formation energies by 0.08 (root mean squares; 3 and 6% of that gap). From each method's conduction edge, 27 two-electron levels of added O, and of N, F or Cl in an O's place, lay on average 0.60 eV higher in r²SCAN than in the RPA with G₀W₀'s edge, and 0.42 higher in HSE06 (20 and 14% of G₀W₀'s gap). DD-PBE0's and HISS's differed from the RPA's by 2 and 4% of it (root mean squares). No energy or level of this defect in an amorphous film was compared with a measurement, so those and their trends with composition are unchecked. We found no sound measured energy of a peroxide of In, Ga or Zn. In crystals, the enthalpies of making Li₂O₂, SrO₂ and BaO₂ from their metals' oxides and O₂ were compared with measured ones, at 298 K and with r²SCAN's harmonic modes. HSE06's were too high by 0.29 eV for each added O (a root mean square; 49% of their size), which misses our bar of 0.2 eV, DD-PBE0's by 49%, HISS's by 41% and r²SCAN's by 27%. HSE06's changes between metals were off by 17% of the measured changes, within our bar of 50%. HSE06's gap of amorphous InGaZnO₄ is 21% under measured ones, and DD-PBE0's and HISS's are 8 to 9% over."], "members": [{"member": "In:Ga:Zn = 1:0:0, cooled at 30 K/ps", "note": "Over 6 of 7 sites, with a standard error of about 0.12. Hops were searched at 7 sites, which lets a form settle lower.", "r²SCAN": -0.15, "HSE06": -0.25, "DD-PBE0": -0.53, "HISS": -0.71, "HSE06, relaxed": -0.29}, {"member": "In:Ga:Zn = 5:0:1, cooled at 30 K/ps", "note": "Over 6 of 7 sites, with a standard error of about 0.08. Hops were searched at 7 sites, which lets a form settle lower.", "r²SCAN": -0.01, "HSE06": -0.16, "DD-PBE0": -0.44, "HISS": -0.64, "HSE06, relaxed": -0.18}, {"member": "In:Ga:Zn = 2:0:1, cooled at 30 K/ps", "note": "Over 7 of 8 sites, with a standard error of about 0.09. Hops were searched at 8 sites, which lets a form settle lower.", "r²SCAN": -0.21, "HSE06": -0.42, "DD-PBE0": -0.71, "HISS": -0.91, "HSE06, relaxed": -0.44}, {"member": "In:Ga:Zn = 1:0:1, cooled at 10 K/ps", "note": "Over 7 of 7 sites, with a standard error of about 0.07. Hops were searched at 7 sites, which lets a form settle lower.", "r²SCAN": -0.16, "HSE06": -0.39, "DD-PBE0": -0.69, "HISS": -0.86, "HSE06, relaxed": -0.42}, {"member": "In:Ga:Zn = 1:0:2, cooled at 10 K/ps", "note": "Over 7 of 7 sites, with a standard error of about 0.08. Hops were searched at 7 sites, which lets a form settle lower.", "r²SCAN": -0.36, "HSE06": -0.63, "DD-PBE0": -0.93, "HISS": -1.15, "HSE06, relaxed": -0.64}, {"member": "In:Ga:Zn = 1:0:3, cooled at 30 K/ps", "note": "Over 7 of 7 sites, with a standard error of about 0.07. Hops were searched at 7 sites, which lets a form settle lower.", "r²SCAN": -0.28, "HSE06": -0.55, "DD-PBE0": -0.87, "HISS": -1.03, "HSE06, relaxed": -0.56}, {"member": "In:Ga:Zn = 1:0:5, cooled at 30 K/ps", "note": "Over 6 of 6 sites, with a standard error of about 0.10. Hops were searched at 6 sites, which lets a form settle lower.", "r²SCAN": -0.4, "HSE06": -0.71, "DD-PBE0": -1.03, "HISS": -1.23, "HSE06, relaxed": -0.7}], "agreement": {"margin": 0.16, "all methods": {"on_each_member's_sign": {"agree": 4, "disagree": 0, "too_close_to_tell": 3}, "on_each_pair's_order": {"agree": 9, "disagree": 0, "too_close_to_tell": 12}}, "HSE06 against r²SCAN": {"on_each_member's_sign": {"agree": 4, "disagree": 0, "too_close_to_tell": 3}, "on_each_pair's_order": {"agree": 9, "disagree": 0, "too_close_to_tell": 12}, "mean_difference": -0.22, "mean_absolute_difference_as_percent_of_the_mean_size": 98.1, "mean_absolute_difference_in_changes_between_members_as_percent_of_their_mean_size": 54.4}, "DD-PBE0 against r²SCAN": {"on_each_member's_sign": {"agree": 4, "disagree": 0, "too_close_to_tell": 3}, "on_each_pair's_order": {"agree": 9, "disagree": 0, "too_close_to_tell": 12}, "mean_difference": -0.519, "mean_absolute_difference_as_percent_of_the_mean_size": 231.2, "mean_absolute_difference_in_changes_between_members_as_percent_of_their_mean_size": 66.7}, "HISS against r²SCAN": {"on_each_member's_sign": {"agree": 4, "disagree": 0, "too_close_to_tell": 3}, "on_each_pair's_order": {"agree": 9, "disagree": 0, "too_close_to_tell": 12}, "mean_difference": -0.709, "mean_absolute_difference_as_percent_of_the_mean_size": 315.9, "mean_absolute_difference_in_changes_between_members_as_percent_of_their_mean_size": 69.0}, "HSE06, relaxed against r²SCAN": {"on_each_member's_sign": {"agree": 4, "disagree": 0, "too_close_to_tell": 3}, "on_each_pair's_order": {"agree": 9, "disagree": 0, "too_close_to_tell": 12}, "mean_difference": -0.237, "mean_absolute_difference_as_percent_of_the_mean_size": 105.7, "mean_absolute_difference_in_changes_between_members_as_percent_of_their_mean_size": 43.9}}}, {"quantity": "the mean over sites of the level (0/−1) from the conduction edge, in eV", "methods_and_checks": ["Plane-wave PAW DFT in our DFT code, in periodic amorphous cells of about 72 metal atoms that a learned potential quenched and r²SCAN relaxed. r²SCAN found the structures, and the hybrids are single points there. DD-PBE0 has 1/ε∞ of exact exchange, and HISS is a double range-separated hybrid. Each site is an O that was chosen beside its cell's widest void. \"HSE06, relaxed\" is no single point, but has each structure converged again in HSE06. At each charge DFT relaxed starting structures about the site. Where a first round of those gave a form of the wanted sort, with an even number of electrons, a learned potential proposed more. The lowest form of that sort was taken, which needn't be the lowest in the cell. Where hops were searched, it then settled, step by step, into any lower minimum that it reaches with its charge kept, either over less than 0.2 eV or, if that minimum is no hop away, by a way no higher than its lowest hop. The film wasn't annealed about it. The two added O stay bonded: as a molecule at 0, a superoxide at −1 and a peroxide at −2. Unlike other even forms, the molecule was relaxed with spin, as a triplet, and has to keep at least 1.4 of its spin of 2 on its own atoms. Two separate added O may lie lower, and so may the charge −4, as two oxide ions. The first starts lay within about 3.5 Å of the chosen O, and were followed wherever they relaxed to. No dispersion correction was added, which would lower a molecule's energy in the film. Its turning and rattling are treated as harmonic vibrations, which is crude in a wide void. A formation energy has the Fermi level at the same method's conduction edge, counts O from ½O₂ at rest, and has Kumagai and Oba's correction for a charge's images. A level (q/q′) is the Fermi level at which those charges' lowest forms tie. Unless they say otherwise, levels are counted from the same method's conduction edge in the perfect cell, with its atoms at rest, so a positive one is in the band. The valence edge is that cell's highest filled level, and a level under it means that the holes would rather be in the band. Two charges' forms may lie at different places, and what is calculated from both then includes the energy of that move. A site that has no such form, as one that traps nothing, has no value. Two sites that lead to one form count once. The methods share their sites, so they can agree on a difference that is only the sites' scatter. At 30 sites of ten such defects in three compositions, r²SCAN's search was repeated with up to twice the starts and other random shakes. Of their 55 forms, 51 kept their energy within 0.05 eV. The other four differed by 0.3 to 0.5 eV (20 to 35% of r²SCAN's mean gap), two each way, so a search can miss a lower form. In cells four times as large, relaxed again in r²SCAN at the lower cutoff and with no new search, 55 formation energies moved by 0.13 eV, and 39 levels by 0.12 (root mean squares; both about 9% of that gap). Those of charged added O, of two holes and of two trapped electrons moved by up to 0.5. At the same structures, 16 r²SCAN levels differed in VASP by 0.04 eV, and 47 formation energies by 0.08 (root mean squares; 3 and 6% of that gap). From each method's conduction edge, 27 two-electron levels of added O, and of N, F or Cl in an O's place, lay on average 0.60 eV higher in r²SCAN than in the RPA with G₀W₀'s edge, and 0.42 higher in HSE06 (20 and 14% of G₀W₀'s gap). DD-PBE0's and HISS's differed from the RPA's by 2 and 4% of it (root mean squares). No energy or level of this defect in an amorphous film was compared with a measurement, so those and their trends with composition are unchecked. We found no sound measured energy of a peroxide of In, Ga or Zn. In crystals, the enthalpies of making Li₂O₂, SrO₂ and BaO₂ from their metals' oxides and O₂ were compared with measured ones, at 298 K and with r²SCAN's harmonic modes. HSE06's were too high by 0.29 eV for each added O (a root mean square; 49% of their size), which misses our bar of 0.2 eV, DD-PBE0's by 49%, HISS's by 41% and r²SCAN's by 27%. HSE06's changes between metals were off by 17% of the measured changes, within our bar of 50%. HSE06's gap of amorphous InGaZnO₄ is 21% under measured ones, and DD-PBE0's and HISS's are 8 to 9% over."], "members": [{"member": "In:Ga:Zn = 1:0:0, cooled at 30 K/ps", "note": "Over 7 of 7 sites, with a standard error of about 0.18. Hops were searched at 7 sites, which lets a form settle lower.", "r²SCAN": -0.22, "HSE06": -0.36, "DD-PBE0": -0.64, "HISS": -0.86, "HSE06, relaxed": -0.39}, {"member": "In:Ga:Zn = 5:0:1, cooled at 30 K/ps", "note": "Over 7 of 7 sites, with a standard error of about 0.10. Hops were searched at 7 sites, which lets a form settle lower.", "r²SCAN": -0.19, "HSE06": -0.41, "DD-PBE0": -0.69, "HISS": -0.94, "HSE06, relaxed": -0.43}, {"member": "In:Ga:Zn = 2:0:1, cooled at 30 K/ps", "note": "Over 7 of 8 sites, with a standard error of about 0.10. Hops were searched at 8 sites, which lets a form settle lower.", "r²SCAN": -0.32, "HSE06": -0.58, "DD-PBE0": -0.87, "HISS": -1.11, "HSE06, relaxed": -0.6}, {"member": "In:Ga:Zn = 1:0:1, cooled at 10 K/ps", "note": "Over 6 of 7 sites, with a standard error of about 0.12. Hops were searched at 7 sites, which lets a form settle lower.", "r²SCAN": -0.22, "HSE06": -0.5, "DD-PBE0": -0.8, "HISS": -0.99, "HSE06, relaxed": -0.51}, {"member": "In:Ga:Zn = 1:0:2, cooled at 10 K/ps", "note": "Over 7 of 7 sites, with a standard error of about 0.15. Hops were searched at 7 sites, which lets a form settle lower.", "r²SCAN": -0.56, "HSE06": -0.89, "DD-PBE0": -1.2, "HISS": -1.48, "HSE06, relaxed": -0.89}, {"member": "In:Ga:Zn = 1:0:3, cooled at 30 K/ps", "note": "Over 7 of 7 sites, with a standard error of about 0.13. Hops were searched at 7 sites, which lets a form settle lower.", "r²SCAN": -0.47, "HSE06": -0.8, "DD-PBE0": -1.12, "HISS": -1.3, "HSE06, relaxed": -0.79}, {"member": "In:Ga:Zn = 1:0:5, cooled at 30 K/ps", "note": "Over 6 of 6 sites, with a standard error of about 0.11. Hops were searched at 6 sites, which lets a form settle lower.", "r²SCAN": -0.69, "HSE06": -1.07, "DD-PBE0": -1.39, "HISS": -1.65, "HSE06, relaxed": -1.05}], "agreement": {"margin": 0.26, "all methods": {"on_each_member's_sign": {"agree": 4, "disagree": 0, "too_close_to_tell": 3}, "on_each_pair's_order": {"agree": 8, "disagree": 0, "too_close_to_tell": 13}}, "HSE06 against r²SCAN": {"on_each_member's_sign": {"agree": 4, "disagree": 0, "too_close_to_tell": 3}, "on_each_pair's_order": {"agree": 8, "disagree": 0, "too_close_to_tell": 13}, "mean_difference": -0.277, "mean_absolute_difference_as_percent_of_the_mean_size": 72.7, "mean_absolute_difference_in_changes_between_members_as_percent_of_their_mean_size": null}, "DD-PBE0 against r²SCAN": {"on_each_member's_sign": {"agree": 4, "disagree": 0, "too_close_to_tell": 3}, "on_each_pair's_order": {"agree": 8, "disagree": 0, "too_close_to_tell": 13}, "mean_difference": -0.577, "mean_absolute_difference_as_percent_of_the_mean_size": 151.3, "mean_absolute_difference_in_changes_between_members_as_percent_of_their_mean_size": null}, "HISS against r²SCAN": {"on_each_member's_sign": {"agree": 4, "disagree": 0, "too_close_to_tell": 3}, "on_each_pair's_order": {"agree": 8, "disagree": 0, "too_close_to_tell": 13}, "mean_difference": -0.809, "mean_absolute_difference_as_percent_of_the_mean_size": 212.0, "mean_absolute_difference_in_changes_between_members_as_percent_of_their_mean_size": null}, "HSE06, relaxed against r²SCAN": {"on_each_member's_sign": {"agree": 4, "disagree": 0, "too_close_to_tell": 3}, "on_each_pair's_order": {"agree": 8, "disagree": 0, "too_close_to_tell": 13}, "mean_difference": -0.284, "mean_absolute_difference_as_percent_of_the_mean_size": 74.5, "mean_absolute_difference_in_changes_between_members_as_percent_of_their_mean_size": null}}}, {"quantity": "the mean over sites of the level (−1/−2) from the conduction edge, in eV", "methods_and_checks": ["Plane-wave PAW DFT in our DFT code, in periodic amorphous cells of about 72 metal atoms that a learned potential quenched and r²SCAN relaxed. r²SCAN found the structures, and the hybrids are single points there. DD-PBE0 has 1/ε∞ of exact exchange, and HISS is a double range-separated hybrid. Each site is an O that was chosen beside its cell's widest void. \"HSE06, relaxed\" is no single point, but has each structure converged again in HSE06. At each charge DFT relaxed starting structures about the site. Where a first round of those gave a form of the wanted sort, with an even number of electrons, a learned potential proposed more. The lowest form of that sort was taken, which needn't be the lowest in the cell. Where hops were searched, it then settled, step by step, into any lower minimum that it reaches with its charge kept, either over less than 0.2 eV or, if that minimum is no hop away, by a way no higher than its lowest hop. The film wasn't annealed about it. The two added O stay bonded: as a molecule at 0, a superoxide at −1 and a peroxide at −2. Unlike other even forms, the molecule was relaxed with spin, as a triplet, and has to keep at least 1.4 of its spin of 2 on its own atoms. Two separate added O may lie lower, and so may the charge −4, as two oxide ions. The first starts lay within about 3.5 Å of the chosen O, and were followed wherever they relaxed to. No dispersion correction was added, which would lower a molecule's energy in the film. Its turning and rattling are treated as harmonic vibrations, which is crude in a wide void. A formation energy has the Fermi level at the same method's conduction edge, counts O from ½O₂ at rest, and has Kumagai and Oba's correction for a charge's images. A level (q/q′) is the Fermi level at which those charges' lowest forms tie. Unless they say otherwise, levels are counted from the same method's conduction edge in the perfect cell, with its atoms at rest, so a positive one is in the band. The valence edge is that cell's highest filled level, and a level under it means that the holes would rather be in the band. Two charges' forms may lie at different places, and what is calculated from both then includes the energy of that move. A site that has no such form, as one that traps nothing, has no value. Two sites that lead to one form count once. The methods share their sites, so they can agree on a difference that is only the sites' scatter. At 30 sites of ten such defects in three compositions, r²SCAN's search was repeated with up to twice the starts and other random shakes. Of their 55 forms, 51 kept their energy within 0.05 eV. The other four differed by 0.3 to 0.5 eV (20 to 35% of r²SCAN's mean gap), two each way, so a search can miss a lower form. In cells four times as large, relaxed again in r²SCAN at the lower cutoff and with no new search, 55 formation energies moved by 0.13 eV, and 39 levels by 0.12 (root mean squares; both about 9% of that gap). Those of charged added O, of two holes and of two trapped electrons moved by up to 0.5. At the same structures, 16 r²SCAN levels differed in VASP by 0.04 eV, and 47 formation energies by 0.08 (root mean squares; 3 and 6% of that gap). From each method's conduction edge, 27 two-electron levels of added O, and of N, F or Cl in an O's place, lay on average 0.60 eV higher in r²SCAN than in the RPA with G₀W₀'s edge, and 0.42 higher in HSE06 (20 and 14% of G₀W₀'s gap). DD-PBE0's and HISS's differed from the RPA's by 2 and 4% of it (root mean squares). No energy or level of this defect in an amorphous film was compared with a measurement, so those and their trends with composition are unchecked. We found no sound measured energy of a peroxide of In, Ga or Zn. In crystals, the enthalpies of making Li₂O₂, SrO₂ and BaO₂ from their metals' oxides and O₂ were compared with measured ones, at 298 K and with r²SCAN's harmonic modes. HSE06's were too high by 0.29 eV for each added O (a root mean square; 49% of their size), which misses our bar of 0.2 eV, DD-PBE0's by 49%, HISS's by 41% and r²SCAN's by 27%. HSE06's changes between metals were off by 17% of the measured changes, within our bar of 50%. HSE06's gap of amorphous InGaZnO₄ is 21% under measured ones, and DD-PBE0's and HISS's are 8 to 9% over."], "members": [{"member": "In:Ga:Zn = 1:0:0, cooled at 30 K/ps", "note": "Over 6 of 7 sites, with a standard error of about 0.10. Hops were searched at 7 sites, which lets a form settle lower.", "r²SCAN": -0.06, "HSE06": -0.15, "DD-PBE0": -0.42, "HISS": -0.55, "HSE06, relaxed": -0.18}, {"member": "In:Ga:Zn = 5:0:1, cooled at 30 K/ps", "note": "Over 6 of 7 sites, with a standard error of about 0.11. Hops were searched at 7 sites, which lets a form settle lower.", "r²SCAN": 0.15, "HSE06": 0.07, "DD-PBE0": -0.22, "HISS": -0.36, "HSE06, relaxed": 0.03}, {"member": "In:Ga:Zn = 2:0:1, cooled at 30 K/ps", "note": "Over 7 of 8 sites, with a standard error of about 0.14. Hops were searched at 8 sites, which lets a form settle lower.", "r²SCAN": -0.1, "HSE06": -0.26, "DD-PBE0": -0.55, "HISS": -0.7, "HSE06, relaxed": -0.28}, {"member": "In:Ga:Zn = 1:0:1, cooled at 10 K/ps", "note": "Over 6 of 7 sites, with a standard error of about 0.13. Hops were searched at 7 sites, which lets a form settle lower.", "r²SCAN": -0.08, "HSE06": -0.28, "DD-PBE0": -0.57, "HISS": -0.74, "HSE06, relaxed": -0.32}, {"member": "In:Ga:Zn = 1:0:2, cooled at 10 K/ps", "note": "Over 7 of 7 sites, with a standard error of about 0.11. Hops were searched at 7 sites, which lets a form settle lower.", "r²SCAN": -0.15, "HSE06": -0.37, "DD-PBE0": -0.67, "HISS": -0.81, "HSE06, relaxed": -0.38}, {"member": "In:Ga:Zn = 1:0:3, cooled at 30 K/ps", "note": "Over 7 of 7 sites, with a standard error of about 0.05. Hops were searched at 7 sites, which lets a form settle lower.", "r²SCAN": -0.09, "HSE06": -0.3, "DD-PBE0": -0.61, "HISS": -0.76, "HSE06, relaxed": -0.33}, {"member": "In:Ga:Zn = 1:0:5, cooled at 30 K/ps", "note": "Over 6 of 6 sites, with a standard error of about 0.19. Hops were searched at 6 sites, which lets a form settle lower.", "r²SCAN": -0.11, "HSE06": -0.35, "DD-PBE0": -0.67, "HISS": -0.8, "HSE06, relaxed": -0.36}], "agreement": {"margin": 0.27, "all methods": {"on_each_member's_sign": {"agree": 0, "disagree": 0, "too_close_to_tell": 7}, "on_each_pair's_order": {"agree": 1, "disagree": 0, "too_close_to_tell": 20}}, "HSE06 against r²SCAN": {"on_each_member's_sign": {"agree": 0, "disagree": 0, "too_close_to_tell": 7}, "on_each_pair's_order": {"agree": 1, "disagree": 0, "too_close_to_tell": 20}, "mean_difference": -0.171, "mean_absolute_difference_as_percent_of_the_mean_size": null, "mean_absolute_difference_in_changes_between_members_as_percent_of_their_mean_size": null}, "DD-PBE0 against r²SCAN": {"on_each_member's_sign": {"agree": 0, "disagree": 0, "too_close_to_tell": 7}, "on_each_pair's_order": {"agree": 1, "disagree": 0, "too_close_to_tell": 20}, "mean_difference": -0.467, "mean_absolute_difference_as_percent_of_the_mean_size": null, "mean_absolute_difference_in_changes_between_members_as_percent_of_their_mean_size": null}, "HISS against r²SCAN": {"on_each_member's_sign": {"agree": 0, "disagree": 0, "too_close_to_tell": 7}, "on_each_pair's_order": {"agree": 1, "disagree": 0, "too_close_to_tell": 20}, "mean_difference": -0.611, "mean_absolute_difference_as_percent_of_the_mean_size": null, "mean_absolute_difference_in_changes_between_members_as_percent_of_their_mean_size": null}, "HSE06, relaxed against r²SCAN": {"on_each_member's_sign": {"agree": 0, "disagree": 0, "too_close_to_tell": 7}, "on_each_pair's_order": {"agree": 1, "disagree": 0, "too_close_to_tell": 20}, "mean_difference": -0.197, "mean_absolute_difference_as_percent_of_the_mean_size": null, "mean_absolute_difference_in_changes_between_members_as_percent_of_their_mean_size": null}}}, {"quantity": "the mean over sites of the correlation energy U, which is the second electron's level less the first's, in eV"}, {"quantity": "the mean over sites of the formation energy at charge 0, in eV", "methods_and_checks": ["Plane-wave PAW DFT in our DFT code, in periodic amorphous cells of about 72 metal atoms that a learned potential quenched and r²SCAN relaxed. r²SCAN found the structures, and the hybrids are single points there. DD-PBE0 has 1/ε∞ of exact exchange, and HISS is a double range-separated hybrid. Each site is an O that was chosen beside its cell's widest void. \"HSE06, relaxed\" is no single point, but has each structure converged again in HSE06. At each charge DFT relaxed starting structures about the site. Where a first round of those gave a form of the wanted sort, with an even number of electrons, a learned potential proposed more. The lowest form of that sort was taken, which needn't be the lowest in the cell. Where hops were searched, it then settled, step by step, into any lower minimum that it reaches with its charge kept, either over less than 0.2 eV or, if that minimum is no hop away, by a way no higher than its lowest hop. The film wasn't annealed about it. The two added O stay bonded: as a molecule at 0, a superoxide at −1 and a peroxide at −2. Unlike other even forms, the molecule was relaxed with spin, as a triplet, and has to keep at least 1.4 of its spin of 2 on its own atoms. Two separate added O may lie lower, and so may the charge −4, as two oxide ions. The first starts lay within about 3.5 Å of the chosen O, and were followed wherever they relaxed to. No dispersion correction was added, which would lower a molecule's energy in the film. Its turning and rattling are treated as harmonic vibrations, which is crude in a wide void. A formation energy has the Fermi level at the same method's conduction edge, counts O from ½O₂ at rest, and has Kumagai and Oba's correction for a charge's images. A level (q/q′) is the Fermi level at which those charges' lowest forms tie. Unless they say otherwise, levels are counted from the same method's conduction edge in the perfect cell, with its atoms at rest, so a positive one is in the band. The valence edge is that cell's highest filled level, and a level under it means that the holes would rather be in the band. Two charges' forms may lie at different places, and what is calculated from both then includes the energy of that move. A site that has no such form, as one that traps nothing, has no value. Two sites that lead to one form count once. The methods share their sites, so they can agree on a difference that is only the sites' scatter. At 30 sites of ten such defects in three compositions, r²SCAN's search was repeated with up to twice the starts and other random shakes. Of their 55 forms, 51 kept their energy within 0.05 eV. The other four differed by 0.3 to 0.5 eV (20 to 35% of r²SCAN's mean gap), two each way, so a search can miss a lower form. In cells four times as large, relaxed again in r²SCAN at the lower cutoff and with no new search, 55 formation energies moved by 0.13 eV, and 39 levels by 0.12 (root mean squares; both about 9% of that gap). Those of charged added O, of two holes and of two trapped electrons moved by up to 0.5. At the same structures, 16 r²SCAN levels differed in VASP by 0.04 eV, and 47 formation energies by 0.08 (root mean squares; 3 and 6% of that gap). From each method's conduction edge, 27 two-electron levels of added O, and of N, F or Cl in an O's place, lay on average 0.60 eV higher in r²SCAN than in the RPA with G₀W₀'s edge, and 0.42 higher in HSE06 (20 and 14% of G₀W₀'s gap). DD-PBE0's and HISS's differed from the RPA's by 2 and 4% of it (root mean squares). No energy or level of this defect in an amorphous film was compared with a measurement, so those and their trends with composition are unchecked. We found no sound measured energy of a peroxide of In, Ga or Zn. In crystals, the enthalpies of making Li₂O₂, SrO₂ and BaO₂ from their metals' oxides and O₂ were compared with measured ones, at 298 K and with r²SCAN's harmonic modes. HSE06's were too high by 0.29 eV for each added O (a root mean square; 49% of their size), which misses our bar of 0.2 eV, DD-PBE0's by 49%, HISS's by 41% and r²SCAN's by 27%. HSE06's changes between metals were off by 17% of the measured changes, within our bar of 50%. HSE06's gap of amorphous InGaZnO₄ is 21% under measured ones, and DD-PBE0's and HISS's are 8 to 9% over."], "members": [{"member": "In:Ga:Zn = 1:0:0, cooled at 30 K/ps", "note": "Over 7 of 7 sites, with a standard error of about 0.08. Hops were searched at 7 sites, which lets a form settle lower.", "r²SCAN": 0.8, "HSE06": 1.22, "DD-PBE0": 1.21, "HISS": 1.09, "HSE06, relaxed": 1.2}, {"member": "In:Ga:Zn = 5:0:1, cooled at 30 K/ps", "note": "Over 7 of 7 sites, with a standard error of about 0.10. Hops were searched at 7 sites, which lets a form settle lower.", "r²SCAN": 0.64, "HSE06": 1.1, "DD-PBE0": 1.09, "HISS": 1.02, "HSE06, relaxed": 1.06}, {"member": "In:Ga:Zn = 2:0:1, cooled at 30 K/ps", "note": "Over 8 of 8 sites, with a standard error of about 0.12. Hops were searched at 8 sites, which lets a form settle lower.", "r²SCAN": 0.8, "HSE06": 1.31, "DD-PBE0": 1.3, "HISS": 1.23, "HSE06, relaxed": 1.29}, {"member": "In:Ga:Zn = 1:0:1, cooled at 10 K/ps", "note": "Over 7 of 7 sites, with a standard error of about 0.14. Hops were searched at 7 sites, which lets a form settle lower.", "r²SCAN": 0.86, "HSE06": 1.47, "DD-PBE0": 1.45, "HISS": 1.44, "HSE06, relaxed": 1.42}, {"member": "In:Ga:Zn = 1:0:2, cooled at 10 K/ps", "note": "Over 7 of 7 sites, with a standard error of about 0.20. Hops were searched at 7 sites, which lets a form settle lower.", "r²SCAN": 0.93, "HSE06": 1.53, "DD-PBE0": 1.52, "HISS": 1.5, "HSE06, relaxed": 1.48}, {"member": "In:Ga:Zn = 1:0:3, cooled at 30 K/ps", "note": "Over 7 of 7 sites, with a standard error of about 0.15. Hops were searched at 7 sites, which lets a form settle lower.", "r²SCAN": 1.09, "HSE06": 1.7, "DD-PBE0": 1.69, "HISS": 1.61, "HSE06, relaxed": 1.65}, {"member": "In:Ga:Zn = 1:0:5, cooled at 30 K/ps", "note": "Over 6 of 6 sites, with a standard error of about 0.17. Hops were searched at 6 sites, which lets a form settle lower.", "r²SCAN": 1.04, "HSE06": 1.67, "DD-PBE0": 1.66, "HISS": 1.61, "HSE06, relaxed": 1.61}], "agreement": {"margin": 0.28, "all methods": {"on_each_member's_sign": {"agree": 7, "disagree": 0}, "on_each_pair's_order": {"agree": 5, "disagree": 0, "too_close_to_tell": 16}}, "HSE06 against r²SCAN": {"on_each_member's_sign": {"agree": 7, "disagree": 0}, "on_each_pair's_order": {"agree": 5, "disagree": 0, "too_close_to_tell": 16}, "mean_difference": 0.549, "mean_absolute_difference_as_percent_of_the_mean_size": 62.3, "mean_absolute_difference_in_changes_between_members_as_percent_of_their_mean_size": null}, "DD-PBE0 against r²SCAN": {"on_each_member's_sign": {"agree": 7, "disagree": 0}, "on_each_pair's_order": {"agree": 5, "disagree": 0, "too_close_to_tell": 16}, "mean_difference": 0.537, "mean_absolute_difference_as_percent_of_the_mean_size": 61.0, "mean_absolute_difference_in_changes_between_members_as_percent_of_their_mean_size": null}, "HISS against r²SCAN": {"on_each_member's_sign": {"agree": 7, "disagree": 0}, "on_each_pair's_order": {"agree": 5, "disagree": 0, "too_close_to_tell": 16}, "mean_difference": 0.477, "mean_absolute_difference_as_percent_of_the_mean_size": 54.2, "mean_absolute_difference_in_changes_between_members_as_percent_of_their_mean_size": null}, "HSE06, relaxed against r²SCAN": {"on_each_member's_sign": {"agree": 7, "disagree": 0}, "on_each_pair's_order": {"agree": 5, "disagree": 0, "too_close_to_tell": 16}, "mean_difference": 0.507, "mean_absolute_difference_as_percent_of_the_mean_size": 57.6, "mean_absolute_difference_in_changes_between_members_as_percent_of_their_mean_size": null}}}, {"quantity": "the mean over sites of the formation energy at charge −1, in eV", "methods_and_checks": ["Plane-wave PAW DFT in our DFT code, in periodic amorphous cells of about 72 metal atoms that a learned potential quenched and r²SCAN relaxed. r²SCAN found the structures, and the hybrids are single points there. DD-PBE0 has 1/ε∞ of exact exchange, and HISS is a double range-separated hybrid. Each site is an O that was chosen beside its cell's widest void. \"HSE06, relaxed\" is no single point, but has each structure converged again in HSE06. At each charge DFT relaxed starting structures about the site. Where a first round of those gave a form of the wanted sort, with an even number of electrons, a learned potential proposed more. The lowest form of that sort was taken, which needn't be the lowest in the cell. Where hops were searched, it then settled, step by step, into any lower minimum that it reaches with its charge kept, either over less than 0.2 eV or, if that minimum is no hop away, by a way no higher than its lowest hop. The film wasn't annealed about it. The two added O stay bonded: as a molecule at 0, a superoxide at −1 and a peroxide at −2. Unlike other even forms, the molecule was relaxed with spin, as a triplet, and has to keep at least 1.4 of its spin of 2 on its own atoms. Two separate added O may lie lower, and so may the charge −4, as two oxide ions. The first starts lay within about 3.5 Å of the chosen O, and were followed wherever they relaxed to. No dispersion correction was added, which would lower a molecule's energy in the film. Its turning and rattling are treated as harmonic vibrations, which is crude in a wide void. A formation energy has the Fermi level at the same method's conduction edge, counts O from ½O₂ at rest, and has Kumagai and Oba's correction for a charge's images. A level (q/q′) is the Fermi level at which those charges' lowest forms tie. Unless they say otherwise, levels are counted from the same method's conduction edge in the perfect cell, with its atoms at rest, so a positive one is in the band. The valence edge is that cell's highest filled level, and a level under it means that the holes would rather be in the band. Two charges' forms may lie at different places, and what is calculated from both then includes the energy of that move. A site that has no such form, as one that traps nothing, has no value. Two sites that lead to one form count once. The methods share their sites, so they can agree on a difference that is only the sites' scatter. At 30 sites of ten such defects in three compositions, r²SCAN's search was repeated with up to twice the starts and other random shakes. Of their 55 forms, 51 kept their energy within 0.05 eV. The other four differed by 0.3 to 0.5 eV (20 to 35% of r²SCAN's mean gap), two each way, so a search can miss a lower form. In cells four times as large, relaxed again in r²SCAN at the lower cutoff and with no new search, 55 formation energies moved by 0.13 eV, and 39 levels by 0.12 (root mean squares; both about 9% of that gap). Those of charged added O, of two holes and of two trapped electrons moved by up to 0.5. At the same structures, 16 r²SCAN levels differed in VASP by 0.04 eV, and 47 formation energies by 0.08 (root mean squares; 3 and 6% of that gap). From each method's conduction edge, 27 two-electron levels of added O, and of N, F or Cl in an O's place, lay on average 0.60 eV higher in r²SCAN than in the RPA with G₀W₀'s edge, and 0.42 higher in HSE06 (20 and 14% of G₀W₀'s gap). DD-PBE0's and HISS's differed from the RPA's by 2 and 4% of it (root mean squares). No energy or level of this defect in an amorphous film was compared with a measurement, so those and their trends with composition are unchecked. We found no sound measured energy of a peroxide of In, Ga or Zn. In crystals, the enthalpies of making Li₂O₂, SrO₂ and BaO₂ from their metals' oxides and O₂ were compared with measured ones, at 298 K and with r²SCAN's harmonic modes. HSE06's were too high by 0.29 eV for each added O (a root mean square; 49% of their size), which misses our bar of 0.2 eV, DD-PBE0's by 49%, HISS's by 41% and r²SCAN's by 27%. HSE06's changes between metals were off by 17% of the measured changes, within our bar of 50%. HSE06's gap of amorphous InGaZnO₄ is 21% under measured ones, and DD-PBE0's and HISS's are 8 to 9% over."], "members": [{"member": "In:Ga:Zn = 1:0:0, cooled at 30 K/ps", "note": "Over 7 of 7 sites, with a standard error of about 0.16. Hops were searched at 7 sites, which lets a form settle lower.", "r²SCAN": 0.58, "HSE06": 0.86, "DD-PBE0": 0.57, "HISS": 0.23, "HSE06, relaxed": 0.81}, {"member": "In:Ga:Zn = 5:0:1, cooled at 30 K/ps", "note": "Over 7 of 7 sites, with a standard error of about 0.14. Hops were searched at 7 sites, which lets a form settle lower.", "r²SCAN": 0.46, "HSE06": 0.7, "DD-PBE0": 0.4, "HISS": 0.08, "HSE06, relaxed": 0.63}, {"member": "In:Ga:Zn = 2:0:1, cooled at 30 K/ps", "note": "Over 7 of 8 sites, with a standard error of about 0.16. Hops were searched at 8 sites, which lets a form settle lower.", "r²SCAN": 0.46, "HSE06": 0.75, "DD-PBE0": 0.45, "HISS": 0.15, "HSE06, relaxed": 0.69}, {"member": "In:Ga:Zn = 1:0:1, cooled at 10 K/ps", "note": "Over 6 of 7 sites, with a standard error of about 0.12. Hops were searched at 7 sites, which lets a form settle lower.", "r²SCAN": 0.65, "HSE06": 0.98, "DD-PBE0": 0.66, "HISS": 0.46, "HSE06, relaxed": 0.92}, {"member": "In:Ga:Zn = 1:0:2, cooled at 10 K/ps", "note": "Over 7 of 7 sites, with a standard error of about 0.11. Hops were searched at 7 sites, which lets a form settle lower.", "r²SCAN": 0.37, "HSE06": 0.64, "DD-PBE0": 0.32, "HISS": 0.02, "HSE06, relaxed": 0.59}, {"member": "In:Ga:Zn = 1:0:3, cooled at 30 K/ps", "note": "Over 7 of 7 sites, with a standard error of about 0.12. Hops were searched at 7 sites, which lets a form settle lower.", "r²SCAN": 0.62, "HSE06": 0.9, "DD-PBE0": 0.57, "HISS": 0.31, "HSE06, relaxed": 0.85}, {"member": "In:Ga:Zn = 1:0:5, cooled at 30 K/ps", "note": "Over 6 of 6 sites, with a standard error of about 0.27. Hops were searched at 6 sites, which lets a form settle lower.", "r²SCAN": 0.34, "HSE06": 0.6, "DD-PBE0": 0.27, "HISS": -0.04, "HSE06, relaxed": 0.56}], "agreement": {"margin": 0.38, "all methods": {"on_each_member's_sign": {"agree": 1, "disagree": 0, "too_close_to_tell": 6}, "on_each_pair's_order": {"agree": 0, "disagree": 0, "too_close_to_tell": 21}}, "HSE06 against r²SCAN": {"on_each_member's_sign": {"agree": 5, "disagree": 0, "too_close_to_tell": 2}, "on_each_pair's_order": {"agree": 0, "disagree": 0, "too_close_to_tell": 21}, "mean_difference": 0.279, "mean_absolute_difference_as_percent_of_the_mean_size": 56.0, "mean_absolute_difference_in_changes_between_members_as_percent_of_their_mean_size": null}, "DD-PBE0 against r²SCAN": {"on_each_member's_sign": {"agree": 5, "disagree": 0, "too_close_to_tell": 2}, "on_each_pair's_order": {"agree": 0, "disagree": 0, "too_close_to_tell": 21}, "mean_difference": -0.0343, "mean_absolute_difference_as_percent_of_the_mean_size": 7.5, "mean_absolute_difference_in_changes_between_members_as_percent_of_their_mean_size": null}, "HISS against r²SCAN": {"on_each_member's_sign": {"agree": 1, "disagree": 0, "too_close_to_tell": 6}, "on_each_pair's_order": {"agree": 0, "disagree": 0, "too_close_to_tell": 21}, "mean_difference": -0.324, "mean_absolute_difference_as_percent_of_the_mean_size": 65.2, "mean_absolute_difference_in_changes_between_members_as_percent_of_their_mean_size": null}, "HSE06, relaxed against r²SCAN": {"on_each_member's_sign": {"agree": 5, "disagree": 0, "too_close_to_tell": 2}, "on_each_pair's_order": {"agree": 0, "disagree": 0, "too_close_to_tell": 21}, "mean_difference": 0.224, "mean_absolute_difference_as_percent_of_the_mean_size": 45.1, "mean_absolute_difference_in_changes_between_members_as_percent_of_their_mean_size": null}}}, {"quantity": "the mean over sites of the formation energy at charge −2, in eV", "methods_and_checks": ["Plane-wave PAW DFT in our DFT code, in periodic amorphous cells of about 72 metal atoms that a learned potential quenched and r²SCAN relaxed. r²SCAN found the structures, and the hybrids are single points there. DD-PBE0 has 1/ε∞ of exact exchange, and HISS is a double range-separated hybrid. Each site is an O that was chosen beside its cell's widest void. \"HSE06, relaxed\" is no single point, but has each structure converged again in HSE06. At each charge DFT relaxed starting structures about the site. Where a first round of those gave a form of the wanted sort, with an even number of electrons, a learned potential proposed more. The lowest form of that sort was taken, which needn't be the lowest in the cell. Where hops were searched, it then settled, step by step, into any lower minimum that it reaches with its charge kept, either over less than 0.2 eV or, if that minimum is no hop away, by a way no higher than its lowest hop. The film wasn't annealed about it. The two added O stay bonded: as a molecule at 0, a superoxide at −1 and a peroxide at −2. Unlike other even forms, the molecule was relaxed with spin, as a triplet, and has to keep at least 1.4 of its spin of 2 on its own atoms. Two separate added O may lie lower, and so may the charge −4, as two oxide ions. The first starts lay within about 3.5 Å of the chosen O, and were followed wherever they relaxed to. No dispersion correction was added, which would lower a molecule's energy in the film. Its turning and rattling are treated as harmonic vibrations, which is crude in a wide void. A formation energy has the Fermi level at the same method's conduction edge, counts O from ½O₂ at rest, and has Kumagai and Oba's correction for a charge's images. A level (q/q′) is the Fermi level at which those charges' lowest forms tie. Unless they say otherwise, levels are counted from the same method's conduction edge in the perfect cell, with its atoms at rest, so a positive one is in the band. The valence edge is that cell's highest filled level, and a level under it means that the holes would rather be in the band. Two charges' forms may lie at different places, and what is calculated from both then includes the energy of that move. A site that has no such form, as one that traps nothing, has no value. Two sites that lead to one form count once. The methods share their sites, so they can agree on a difference that is only the sites' scatter. At 30 sites of ten such defects in three compositions, r²SCAN's search was repeated with up to twice the starts and other random shakes. Of their 55 forms, 51 kept their energy within 0.05 eV. The other four differed by 0.3 to 0.5 eV (20 to 35% of r²SCAN's mean gap), two each way, so a search can miss a lower form. In cells four times as large, relaxed again in r²SCAN at the lower cutoff and with no new search, 55 formation energies moved by 0.13 eV, and 39 levels by 0.12 (root mean squares; both about 9% of that gap). Those of charged added O, of two holes and of two trapped electrons moved by up to 0.5. At the same structures, 16 r²SCAN levels differed in VASP by 0.04 eV, and 47 formation energies by 0.08 (root mean squares; 3 and 6% of that gap). From each method's conduction edge, 27 two-electron levels of added O, and of N, F or Cl in an O's place, lay on average 0.60 eV higher in r²SCAN than in the RPA with G₀W₀'s edge, and 0.42 higher in HSE06 (20 and 14% of G₀W₀'s gap). DD-PBE0's and HISS's differed from the RPA's by 2 and 4% of it (root mean squares). No energy or level of this defect in an amorphous film was compared with a measurement, so those and their trends with composition are unchecked. We found no sound measured energy of a peroxide of In, Ga or Zn. In crystals, the enthalpies of making Li₂O₂, SrO₂ and BaO₂ from their metals' oxides and O₂ were compared with measured ones, at 298 K and with r²SCAN's harmonic modes. HSE06's were too high by 0.29 eV for each added O (a root mean square; 49% of their size), which misses our bar of 0.2 eV, DD-PBE0's by 49%, HISS's by 41% and r²SCAN's by 27%. HSE06's changes between metals were off by 17% of the measured changes, within our bar of 50%. HSE06's gap of amorphous InGaZnO₄ is 21% under measured ones, and DD-PBE0's and HISS's are 8 to 9% over."], "members": [{"member": "In:Ga:Zn = 1:0:0, cooled at 30 K/ps", "note": "Over 6 of 7 sites, with a standard error of about 0.19. Hops were searched at 7 sites, which lets a form settle lower.", "r²SCAN": 0.56, "HSE06": 0.76, "DD-PBE0": 0.2, "HISS": -0.29, "HSE06, relaxed": 0.67}, {"member": "In:Ga:Zn = 5:0:1, cooled at 30 K/ps", "note": "Over 6 of 7 sites, with a standard error of about 0.16. Hops were searched at 7 sites, which lets a form settle lower.", "r²SCAN": 0.65, "HSE06": 0.82, "DD-PBE0": 0.24, "HISS": -0.23, "HSE06, relaxed": 0.73}, {"member": "In:Ga:Zn = 2:0:1, cooled at 30 K/ps", "note": "Over 7 of 8 sites, with a standard error of about 0.18. Hops were searched at 8 sites, which lets a form settle lower.", "r²SCAN": 0.36, "HSE06": 0.49, "DD-PBE0": -0.1, "HISS": -0.55, "HSE06, relaxed": 0.4}, {"member": "In:Ga:Zn = 1:0:1, cooled at 10 K/ps", "note": "Over 7 of 7 sites, with a standard error of about 0.08. Hops were searched at 7 sites, which lets a form settle lower.", "r²SCAN": 0.55, "HSE06": 0.69, "DD-PBE0": 0.08, "HISS": -0.28, "HSE06, relaxed": 0.59}, {"member": "In:Ga:Zn = 1:0:2, cooled at 10 K/ps", "note": "Over 7 of 7 sites, with a standard error of about 0.11. Hops were searched at 7 sites, which lets a form settle lower.", "r²SCAN": 0.22, "HSE06": 0.27, "DD-PBE0": -0.35, "HISS": -0.79, "HSE06, relaxed": 0.21}, {"member": "In:Ga:Zn = 1:0:3, cooled at 30 K/ps", "note": "Over 7 of 7 sites, with a standard error of about 0.08. Hops were searched at 7 sites, which lets a form settle lower.", "r²SCAN": 0.54, "HSE06": 0.6, "DD-PBE0": -0.04, "HISS": -0.46, "HSE06, relaxed": 0.53}, {"member": "In:Ga:Zn = 1:0:5, cooled at 30 K/ps", "note": "Over 6 of 6 sites, with a standard error of about 0.30. Hops were searched at 6 sites, which lets a form settle lower.", "r²SCAN": 0.23, "HSE06": 0.25, "DD-PBE0": -0.4, "HISS": -0.84, "HSE06, relaxed": 0.2}], "agreement": {"margin": 0.42, "all methods": {"on_each_member's_sign": {"agree": 0, "disagree": 2, "too_close_to_tell": 5}, "on_each_pair's_order": {"agree": 1, "disagree": 0, "too_close_to_tell": 20}}, "HSE06 against r²SCAN": {"on_each_member's_sign": {"agree": 4, "disagree": 0, "too_close_to_tell": 3}, "on_each_pair's_order": {"agree": 1, "disagree": 0, "too_close_to_tell": 20}, "mean_difference": 0.11, "mean_absolute_difference_as_percent_of_the_mean_size": 24.8, "mean_absolute_difference_in_changes_between_members_as_percent_of_their_mean_size": null}, "DD-PBE0 against r²SCAN": {"on_each_member's_sign": {"agree": 0, "disagree": 0, "too_close_to_tell": 7}, "on_each_pair's_order": {"agree": 1, "disagree": 0, "too_close_to_tell": 20}, "mean_difference": -0.497, "mean_absolute_difference_as_percent_of_the_mean_size": 111.9, "mean_absolute_difference_in_changes_between_members_as_percent_of_their_mean_size": null}, "HISS against r²SCAN": {"on_each_member's_sign": {"agree": 0, "disagree": 1, "too_close_to_tell": 6}, "on_each_pair's_order": {"agree": 1, "disagree": 0, "too_close_to_tell": 20}, "mean_difference": -0.936, "mean_absolute_difference_as_percent_of_the_mean_size": 210.6, "mean_absolute_difference_in_changes_between_members_as_percent_of_their_mean_size": null}, "HSE06, relaxed against r²SCAN": {"on_each_member's_sign": {"agree": 4, "disagree": 0, "too_close_to_tell": 3}, "on_each_pair's_order": {"agree": 1, "disagree": 0, "too_close_to_tell": 20}, "mean_difference": 0.0314, "mean_absolute_difference_as_percent_of_the_mean_size": 10.3, "mean_absolute_difference_in_changes_between_members_as_percent_of_their_mean_size": null}}}]}